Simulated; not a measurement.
{"property": "hyperfine couplings of a paramagnetic defect, as ESR and ENDOR would see them", "host": "4H-SiC", "formula": "SiC", "defect": "Al on a site of Si next to a vacancy of C", "symbol": "Al_Si–v_C", "charge": -2, "spin_S": "1/2", "lies_on": "the hexagonal site of Si and the quasi-cubic site of C", "method": "Every coupling is calculated by DFT, and not measured, in the plane-wave PAW program VASP 6.6.1 (a patched build), with the tensors as in Szász, Hornos, Marsman and Gali (Phys. Rev. B 88, 075202). Each is under its method's name: the screened hybrid HSE06; DD-PBE0, an unscreened hybrid with a share of 1/ε∞ = 0.151 of exact exchange (with ε∞ from r²SCAN in our DFT code); the meta-GGA r²SCAN; or the GGA PBEsol. With less exact exchange a trapped carrier tends to spread further. The cell has 160 sites, on r²SCAN's lattice from our DFT code, with the Γ point alone, a cutoff of 400 eV and the PAW files Al_GW, C and Si_GW. The starting structure and the spin came from an earlier search over sites, shapes and spins, in r²SCAN and HSE06 in our DFT code. HSE06 relaxed it at that spin, aiming at forces under 0.05 eV/Å. Each method was then made self-consistent at that one structure and spin, from HSE06's orbitals. To show the one k-point's error, which is probably smaller in the hybrids, PBEsol was also run on a 2×2×2 Monkhorst–Pack mesh. The contact term includes VASP's perturbative term for the core's polarisation at C, which VASP finds with a GGA's potential in every method. It leaves out the frozen core's polarisation at Al and Si. The calculation is scalar-relativistic, with no spin–orbit coupling, and so has no g shift and no orbital term. It has no vibrations either. Nuclear spins, moments and abundances are from EasySpin's table, after Stone (IAEA INDC(NDS)-0658 and 0650).", "lab_check": "For nuclei other than transition-metal guests' own, the method passed its check against 73 measured couplings of 45 centres: HSE06's median error in a coupling's size was 7%, with 65 within 30%. DD-PBE0's was 7%, r²SCAN's 10% and PBEsol's 19%. HSE06's median error in 16 measured quadrupole couplings' sizes was 8%, and 58 of 71 centres had the point group of their source's model. Signs weren't checked, and many of the measured values were read from abstracts or from others' tables. Another 8 measured centres have no finished calculation.", "known_error": "In tests in HSE06 on a few centres, the largest coupling of the atom with the most spin changed by up to 7% in a cell twice as large (5 centres, in SiC, AlN, Si₃N₄ and HfO₂), by up to 3% with a higher cutoff and finer grids (9 centres), and by under 1% when relaxed further (10). In the first two of those tests, weaker couplings changed by up to 11% and 6%. All of those were at the Γ point. For five more centres in smaller cells of InGaZnO₄, In₂O₃ and ZnO, three of them at a mean-value point, the higher cutoff and finer grids changed none by over 4%. In narrower gaps the spin reaches further, and the errors are larger: for Se⁺ in Si, in PBEsol, 512 sites on a mesh changed the nearest Si's coupling by about 20%, and a weaker one by over a factor of two. Each PAW file was tested on a few small radicals or free ions, against all-electron X2C in PySCF in the same functional, with the coupling's operator by our own code. Each isotope below has VASP's error in a for the worst test with s-like spin, and for the worst with pure p or d spin, whose a comes from polarisation alone, where there was such a test. Those errors are percentages of the all-electron HSE06 value, and a positive one lies on the side away from zero. With p or d spin, much of r²SCAN's and PBEsol's difference from HSE06 in a is this error in the core's treatment, so b and the atoms' spins compare the functionals more fairly. The field gradients weren't tested in that way. Quadrupole couplings of B, Zn, Ga, Ge and In may be somewhat off. Searching 61 defects again, with three times the random moves, found a lower state at 7 of their 183 stable charges (4%).", "definitions": "Couplings are for H = S·A·I, with the state's whole spin S, and include the sign of the isotope's magnetic moment. The isotropic part a is the contact term. The axial part b is half of the dipolar principal value of largest size, so an axial tensor has a + 2b along its axis and a − b across it. At g = 2, 28.0 MHz splits a line by 1 mT. Vzz is the electric field gradient's principal value of largest size, and η is |Vxx − Vyy|/|Vzz|. In the methods other than HSE06, b and Vzz are from the principal values whose axes lie nearest to HSE06's. An atom's spin is the net spin, in electrons, of all the space that is nearer to it than to any other atom, so a vacancy's is shared among its neighbours. The parts by angular momentum are those within its PAW sphere, which misses much of a diffuse orbital and can take in some of a neighbour's. Places are in Å from the defect's middle. They and the axes are in the Cartesian frame of the primitive cell below. A small v is a vacancy.", "notes": ["The quadrupole coupling of Al may be somewhat too small, through its PAW file."], "structure_in_HSE06": {"in_words": "One Al lies 0.36 Å from a 4-fold site of Si, with 3 C at 2.05 to 2.11 Å and 1 Si at 2.64 Å. A 4-fold site of C is empty, 1.53 Å from the Al.", "atoms_as_element_x_y_z_spin": ["Al 0.63 0.37 0.23 0.10", "Si -2.09 0.50 0.47 0.24", "Si -0.62 -2.07 0.47 0.24", "Si -0.50 -0.29 -2.07 0.04", "C 0.87 2.34 -0.27 0.02", "C 2.46 -0.42 -0.27 0.02", "C 0.86 0.50 2.32 0.00"]}, "spin_on_all_atoms_by_element": {"HSE06": {"Al": 0.1, "C": 0.29, "Si": 0.61}, "DD-PBE0": {"Al": 0.1, "C": 0.3, "Si": 0.6}, "r²SCAN": {"Al": 0.09, "C": 0.29, "Si": 0.61}, "PBEsol": {"Al": 0.09, "C": 0.32, "Si": 0.59}, "PBEsol on the mesh": {"Al": 0.09, "C": 0.31, "Si": 0.6}}, "isotopes": {"²⁷Al": {"I": "5/2", "γ/2π_MHz/T": 11.103, "Q_barn": 0.1466, "natural_abundance_percent": 100.0, "tests_on_radicals": {"with s-like spin": {"all_electron_a_in_HSE06_MHz": 640, "VASP's_error_percent": {"HSE06": -1, "r²SCAN": -5, "PBEsol": 0}}, "with pure p spin": {"all_electron_a_in_HSE06_MHz": -118, "VASP's_error_percent": {"HSE06": 4, "r²SCAN": 11, "PBEsol": -4}}, "VASP's_error_in_b_in_HSE06_percent": 0}}, "²⁹Si": {"I": "1/2", "γ/2π_MHz/T": -8.465, "natural_abundance_percent": 4.6832, "tests_on_radicals": {"with s-like spin": {"all_electron_a_in_HSE06_MHz": -416, "VASP's_error_percent": {"HSE06": 1, "r²SCAN": -5, "PBEsol": 2}}, "with pure p spin": {"all_electron_a_in_HSE06_MHz": -145, "VASP's_error_percent": {"HSE06": 3, "r²SCAN": -15, "PBEsol": 8}}, "VASP's_error_in_b_in_HSE06_percent": -1}}, "¹³C": {"I": "1/2", "γ/2π_MHz/T": 10.708, "natural_abundance_percent": 1.07, "tests_on_radicals": {"with s-like spin": {"all_electron_a_in_HSE06_MHz": 288, "VASP's_error_percent": {"HSE06": 1, "r²SCAN": 9, "PBEsol": 5}}, "with pure p spin": {"all_electron_a_in_HSE06_MHz": 83.2, "VASP's_error_percent": {"HSE06": 5, "r²SCAN": 40, "PBEsol": 19}}, "VASP's_error_in_b_in_HSE06_percent": 3}}}, "about_the_shells": "No symmetry was imposed on the runs. The approximate point group has those of the crystal's operations that keep the nearby atoms within 0.07 Å (0.2 Å in a flexible network, if its bonds match), and the main spins and their couplings within 15%, in HSE06 or on a mesh if one was run. Spins and tensors are averaged over it, since the supercell and its k-point often have less symmetry than the defect. Where they split like nuclei by more than that, the group found is too low. A shell is the nuclei of one element that lie about as far from the defect's middle and whose principal values match within about 5% of the largest, by symmetry or by chance. Its values are their mean, and its place, neighbours and axis are those of one of them. Only the defect's own atoms, those with the most spin and the most strongly coupled are given, and none that lies nearly as close to the defect's image in the next cell. The values are for one frozen structure, whose spin can be gathered on fewer atoms than ESR finds. A real centre that hops or tunnels between like distortions shows their average, and one on another of the host's sites may differ.", "approximate_point_group": "Cs", "shells": [{"nucleus": "²⁷Al", "count": 1, "role": "the defect's own", "place_Å": "0.63 0.37 0.23", "from_the_nearest_atom_with_the_most_spin_Å": 2.74, "neighbours": "3 C at 2.05 to 2.11 Å and 1 Si at 2.64 Å", "spin_on_each_atom": {"HSE06": 0.097, "DD-PBE0": 0.096, "r²SCAN": 0.093, "PBEsol": 0.091, "PBEsol on the mesh": 0.085}, "spin_in_its_sphere_in_HSE06": {"s": -0.002, "p": 0.008, "d": 0.016}, "isotropic_a_MHz": {"HSE06": -20.8, "DD-PBE0": -16.8, "r²SCAN": -22.6, "PBEsol": -3.64, "PBEsol on the mesh": -5.43}, "axial_b_MHz": {"HSE06": 4.54, "DD-PBE0": 4.45, "r²SCAN": 4.98, "PBEsol": 4.05, "PBEsol on the mesh": 3.34}, "principal_values_in_HSE06_MHz": [-27.8, -22.8, -11.7], "axis_of_b_in_HSE06": "-0.50 0.87 0.00", "quadrupole_coupling_eQVzz/h_MHz": {"HSE06": 8.64, "DD-PBE0": 8.66, "r²SCAN": 8.37, "PBEsol": 8.67, "PBEsol on the mesh": 8.23}, "η_in_HSE06": 0.03}, {"nucleus": "²⁹Si", "count": 2, "role": "the one with the most spin in HSE06", "place_Å": "-2.09 0.50 0.47", "neighbours": "3 C at 1.90 to 1.94 Å", "spin_on_each_atom": {"HSE06": 0.244, "DD-PBE0": 0.239, "r²SCAN": 0.246, "PBEsol": 0.224, "PBEsol on the mesh": 0.218}, "spin_in_its_sphere_in_HSE06": {"s": 0.038, "p": 0.088, "d": 0.004}, "isotropic_a_MHz": {"HSE06": -347, "DD-PBE0": -330, "r²SCAN": -358, "PBEsol": -299, "PBEsol on the mesh": -307}, "axial_b_MHz": {"HSE06": -30.5, "DD-PBE0": -29.5, "r²SCAN": -30.3, "PBEsol": -26.9, "PBEsol on the mesh": -25.3}, "principal_values_in_HSE06_MHz": [-408, -319, -313], "axis_of_b_in_HSE06": "0.88 -0.33 -0.33"}, {"nucleus": "¹³C", "count": 2, "place_Å": "0.91 -3.03 -0.22", "from_the_nearest_atom_with_the_most_spin_Å": 1.94, "neighbours": "4 Si at 1.87 to 1.94 Å", "spin_on_each_atom": {"HSE06": 0.074, "DD-PBE0": 0.074, "r²SCAN": 0.075, "PBEsol": 0.073, "PBEsol on the mesh": 0.061}, "spin_in_its_sphere_in_HSE06": {"s": 0.006, "p": 0.038}, "isotropic_a_MHz": {"PBEsol": 27.2, "PBEsol on the mesh": 40.9}, "core's_part_of_a_in_HSE06_MHz": -7.47, "axial_b_MHz": {"PBEsol": 7.34, "PBEsol on the mesh": 5.04}, "principal_values_in_HSE06_MHz": [50.1, 28.1, 27.9], "axis_of_b_in_HSE06": "-0.55 0.82 0.12"}, {"nucleus": "¹³C", "count": 2, "place_Å": "2.46 -0.42 -0.27", "from_the_nearest_atom_with_the_most_spin_Å": 3.57, "neighbours": "3 Si at 1.84 to 1.86 Å and 1 Al at 2.05 Å", "spin_on_each_atom": {"HSE06": 0.018, "DD-PBE0": 0.018, "r²SCAN": 0.017, "PBEsol": 0.02, "PBEsol on the mesh": 0.024}, "spin_in_its_sphere_in_HSE06": {"s": 0.002, "p": 0.009}, "isotropic_a_MHz": {"HSE06": 12.0, "DD-PBE0": 11.7, "r²SCAN": 12.3, "PBEsol": 11.2, "PBEsol on the mesh": 11.4}, "core's_part_of_a_in_HSE06_MHz": -1.68, "axial_b_MHz": {"HSE06": 1.86, "DD-PBE0": 1.9, "r²SCAN": 1.81, "PBEsol": 1.99, "PBEsol on the mesh": 2.4}, "principal_values_in_HSE06_MHz": [15.8, 10.3, 9.98], "axis_of_b_in_HSE06": "0.84 -0.45 -0.30"}, {"nucleus": "²⁹Si", "count": 2, "caution": "Some of these results are doubtful; see the notes after them.", "place_Å": "-3.70 3.18 0.40", "from_the_nearest_atom_with_the_most_spin_Å": 3.13, "neighbours": "4 C at 1.87 to 1.90 Å", "spin_on_each_atom": {"HSE06": 0.014, "DD-PBE0": 0.014, "r²SCAN": 0.015, "PBEsol": 0.015, "PBEsol on the mesh": 0.025}, "spin_in_its_sphere_in_HSE06": {"s": 0.001, "p": 0.005, "d": 0.004}, "isotropic_a_MHz": {"HSE06": -9.99, "DD-PBE0": -10.1, "r²SCAN": -13.0, "PBEsol": -10.2, "PBEsol on the mesh": -32.3}, "axial_b_MHz": {"HSE06": -2.33, "DD-PBE0": -2.32, "r²SCAN": -2.41, "PBEsol": -2.25, "PBEsol on the mesh": -2.19}, "principal_values_in_HSE06_MHz": [-14.7, -7.92, -7.39], "axis_of_b_in_HSE06": "0.83 -0.42 -0.37", "notes_on_the_results": {"caution": ["Between the one k-point and the mesh, PBEsol differs by over a third in this shell's largest hyperfine coupling, so every method is rough there."]}}, {"nucleus": "¹³C", "count": 2, "place_Å": "-2.20 0.53 2.37", "from_the_nearest_atom_with_the_most_spin_Å": 1.9, "neighbours": "4 Si at 1.85 to 1.90 Å", "spin_on_each_atom": {"HSE06": 0.015, "DD-PBE0": 0.016, "r²SCAN": 0.015, "PBEsol": 0.017, "PBEsol on the mesh": 0.018}, "spin_in_its_sphere_in_HSE06": {"s": 0.001, "p": 0.005}, "isotropic_a_MHz": {"HSE06": 5.74, "DD-PBE0": 5.73, "r²SCAN": 7.1, "PBEsol": 5.53, "PBEsol on the mesh": 5.28}, "core's_part_of_a_in_HSE06_MHz": -1.08, "axial_b_MHz": {"HSE06": 1.65, "DD-PBE0": 1.66, "r²SCAN": 1.63, "PBEsol": 1.62, "PBEsol on the mesh": 1.75}, "principal_values_in_HSE06_MHz": [9.04, 4.28, 3.9], "axis_of_b_in_HSE06": "0.67 -0.31 -0.67"}, {"nucleus": "¹³C", "count": 2, "place_Å": "0.96 -1.27 -2.81", "from_the_nearest_atom_with_the_most_spin_Å": 3.73, "neighbours": "4 Si at 1.85 to 1.91 Å", "spin_on_each_atom": {"HSE06": 0.009, "DD-PBE0": 0.009, "r²SCAN": 0.009, "PBEsol": 0.01, "PBEsol on the mesh": 0.011}, "spin_in_its_sphere_in_HSE06": {"p": 0.004}, "isotropic_a_MHz": {"HSE06": 2.75, "DD-PBE0": 2.55, "r²SCAN": 3.72, "PBEsol": 2.09, "PBEsol on the mesh": 1.85}, "core's_part_of_a_in_HSE06_MHz": -0.98, "axial_b_MHz": {"HSE06": 1.02, "DD-PBE0": 1.05, "r²SCAN": 1.07, "PBEsol": 1.13, "PBEsol on the mesh": 1.16}, "principal_values_in_HSE06_MHz": [4.79, 2.0, 1.46], "axis_of_b_in_HSE06": "0.83 -0.33 -0.45"}, {"nucleus": "¹³C", "count": 2, "place_Å": "-6.78 -0.37 -0.23", "from_the_nearest_atom_with_the_most_spin_Å": 4.82, "neighbours": "4 Si at 1.89 to 1.90 Å", "spin_on_each_atom": {"HSE06": 0.003, "DD-PBE0": 0.003, "r²SCAN": 0.002, "PBEsol": 0.004, "PBEsol on the mesh": 0.004}, "spin_in_its_sphere_in_HSE06": {"p": 0.002}, "isotropic_a_MHz": {"HSE06": 2.77, "DD-PBE0": 2.97, "r²SCAN": 2.83, "PBEsol": 3.67, "PBEsol on the mesh": 4.65}, "core's_part_of_a_in_HSE06_MHz": -0.19, "axial_b_MHz": {"HSE06": 0.29, "DD-PBE0": 0.3, "r²SCAN": 0.26, "PBEsol": 0.34, "PBEsol on the mesh": 0.41}, "principal_values_in_HSE06_MHz": [3.34, 2.5, 2.46], "axis_of_b_in_HSE06": "0.95 0.22 0.24"}], "agreement_between_methods": {"about": "Each is against HSE06. The overlap is 1 − Σ|s − s′|/Σ(|s| + |s′|) over all atoms, and is 1 where their spins are the same. The counts and the mean are over the shells above that have a principal value of 5 MHz or more in HSE06, and the mean is of the changes' sizes, in the principal value whose axis lies nearest to that of HSE06's largest.", "DD-PBE0": {"overlap_of_the_atoms'_spins": 0.99, "shells_with_the_same_sign_of_a": "6 of 6", "same_strongest_shell": true, "mean_change_in_the_largest_principal_value_percent": 4}, "r²SCAN": {"overlap_of_the_atoms'_spins": 0.98, "shells_with_the_same_sign_of_a": "6 of 6", "same_strongest_shell": true, "mean_change_in_the_largest_principal_value_percent": 11}, "PBEsol": {"overlap_of_the_atoms'_spins": 0.95, "shells_with_the_same_sign_of_a": "6 of 6", "same_strongest_shell": true, "mean_change_in_the_largest_principal_value_percent": 17}}, "host_crystal": {"space_group": "P6_3mc", "primitive_cell_Å": ["3.0779 0.0000 0.0000", "-1.5390 2.6655 0.0000", "0.0000 0.0000 10.0772"], "supercell_matrix": [[0, 4, 0], [2, -1, -1], [-5, -2, 0]], "nearest_image_Å": 12.3}, "run_times": ["a rough start in PBEsol or PBEsol+U, an HSE06 relaxation, and the couplings in HSE06 and then in the three other methods, and in PBEsol on a mesh, in VASP (159 atoms): 4,430 s on 16 vCPUs (AMD EPYC)."]}